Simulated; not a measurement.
{"formula": "RhO", "space_group": "P4_2/mmc", "property": "Bader charges", "method": {"name": "r²SCAN, with Bader's analysis of the density", "program": "our DFT code", "known_error": "In our tests on over 100 crystals, our DFT code's and VASP's mean charges of an element differed by 0.01 e in the median, and by about 0.3 e at most, in perchlorates, where our DFT code's match a calculation with all the electrons."}, "notes": ["A Bader charge is not an oxidation state: in a salt it's usually smaller, and in an alloy it also counts how the atoms share the space.", "Our own script averages the atoms' charges, and gives any maximum of the density on a bond between two like atoms of a non-metal or metalloid to those atoms.", "Electrons between the atoms, as in an electride, count as an atom's unless the density has a maximum there.", "The remaining notes are on the crystal's structure and ground state.", "Without a U, r²SCAN can turn an insulating oxide or halide with moments into a metal.", "r²SCAN can give a metal moments that are too large, or that the real one lacks, and can choose the wrong order."], "caution": "The crystal's structure or ground state is in some doubt; see the notes after the results.", "structure": {"cell": {"a": 2.79, "c": 5.822}, "sites": [["Rh", "2c", 0, 0.5, 0], ["O", "2e", 0, 0, 0.25]], "relaxed_in": "r²SCAN", "starting_structure": "a calculated one from the Alexandria database"}, "values": {"mean_charges_e": {"Rh": 0.94, "O": -0.94}, "mean_basin_volumes_Å3": {"Rh": 13.7, "O": 8.9}}, "ground_state": {"method": "r²SCAN", "program": "our DFT code", "energy_above_hull_meV_per_atom": 71, "magnetic_order": "ferromagnetic", "kind_of_order_is_decided_in_this_method": false}, "notes_on_the_results": {"notes": ["The remaining notes are on the crystal's structure and ground state.", "The magnetic order is undecided, since the lowest states are too close to rank with confidence."]}, "run_times": {"this_property": ["Our DFT code, r²SCAN single point with Bader charges (4 atoms, 4,624 k-points, spin-polarised): 77 s on 4 vCPUs (Intel Xeon)."]}}